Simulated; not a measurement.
{"film": "organosilicate glass (SiCOH) with one methyl group to each Si", "guest": "Mo", "method": "Plane-wave PAW DFT in our DFT code, at Γ, in fixed periodic cells with one added atom of the guest. Many starts were proposed by a learned potential, and r²SCAN found every structure here, with a cutoff of 330 eV, coarse grids and a held total spin. Energies are single points at those structures, with a free spin and the program's search for lower electronic states, in r²SCAN, r²SCAN+rVV10 and PBEsol at 570 eV, and in HSE06 and DD-PBE0 at 510 eV. (The cutoffs are smooth, and the program's warnings quote their upper ends, 10% higher.) Another method may prefer another site, spin or path than r²SCAN's. DD-PBE0 is PBE0 with 1/ε∞ of exact exchange, here 0.47. A full shell with a wide gap was tested for a magnetic state only in r²SCAN. There is no spin–orbit coupling, and no thermal or zero-point term. A cell's highest filled and lowest empty Kohn–Sham levels are given where they lie at the guest, shifted for its images, which can put them outside the gap.", "cells": "The film is modelled by 5 periodic cells, with no surface, which were chosen from 12 for a low energy and a wide gap. Each was built from chosen groups, with no dangling bond, by Wooten, Winer and Weaire's bond switching on our own rough springs, at a chosen 1.3 g/cm³, so its chemistry is assumed, and a deposited film has more defects. The learned potential PET-MAD-S 1.6 then relaxed each, with or without a brief anneal, and kept whichever of 70 or more local disturbances lowered it, and r²SCAN+rVV10 relaxed it to zero stress. This record uses 3 of them.", "check_against_measurements": "We found no measured energy of solution or charge level to check these against. Ten ions' bonds in silica, two silicate glasses and As₂Se₃ were a mean of 3.7% from those in X-ray absorption, and mostly too long, which missed our mark of 3%. The measured ions have compensating charges nearby, which these lack, and six are in a glass of another composition.", "known_errors": "Cells scatter by a median 0.14 eV, and in 10 trials another seed's first search moved the stablest energy by a mean of 0.15 eV (each about 6% of a typical one), and at worst by 0.65 eV. In cells four times as large, 9 energies at charge +1 moved by a mean of 0.02 eV (about 1%), 16 at +2 by 0.10 eV (2%), and 10 at higher charges by 0.25 eV (5%), and at worst by 0.53 eV. About a tenth of charged sites have a potential that is centred away from the guest, and can be further off. VASP's r²SCAN, at the same structures, differed from 21 energies of solution by a mean of 0.04 eV (1.5%). A search twice as hard found a site over 0.1 eV lower for 16 of 81 charges, and ended that much higher for 3. Real films have rarer and deeper sites, and other defects, than a few small cells do, and their density may differ.", "film_alone": {"atoms_in_a_cell": {"Si": 22, "C": 22, "O": 33, "H": 66}, "density_g_per_cm3": 1.5, "r²SCAN_permittivity_at_Γ_as_a_median_of_three_cells": {"static": 3.07, "optical": 2.14}, "gap_at_Γ_eV": {"r²SCAN": 6.06, "r²SCAN+rVV10": 5.91, "PBEsol": 5.47, "HSE06": 6.88, "DD-PBE0": 9.55}}, "definitions": "An energy of solution is that of moving one atom from its own crystal (bcc Mo, relaxed in each semilocal method on a dense mesh), or from the vacuum, to the lowest site found in a cell. Any electrons go to or from the middle of that method's gap. A real contact sets another Fermi level, and each eV higher adds the charge × 1 eV, so a negative energy needn't mean that the metal dissolves. A charge is the whole cell's, and needn't be the guest's oxidation state. Its images are corrected by Kumagai and Oba's scheme. Charges from 0 to +2 were tried. A learned potential relaxed over 100 starts in a cell, in its voids and its bonds, and at each charge r²SCAN relaxed the lowest few and some others. The guest replaces no atom, so a slow reaction with the film could end lower. A charge has values only if r²SCAN leaves no loose electron, hole or spin in the film in at least half of the cells, though the film's own bonds may take up or give a pair of electrons. A level under 0 or over the gap lies in a band. Two of the film's atoms count as bonded up to 0.33 Å over their covalent radii's sum, unless both are Si, Ge, B or P and they share two or more N, O or C neighbours. A bond is listed as broken or made only if their distance also changes by over 0.5 Å, and a metal's contacts with metals, Si or Ge aren't listed.", "stablest_charge_at_mid-gap": {"r²SCAN": "+1", "r²SCAN+rVV10": "+1", "PBEsol": "+1", "HSE06": "+1", "DD-PBE0": "+1"}, "its_mean_energy_of_solution_eV": {"from_its_crystal": {"r²SCAN": 4.61, "r²SCAN+rVV10": 4.55, "PBEsol": 5.51}, "from_the_free_atom": {"r²SCAN": -1.0, "r²SCAN+rVV10": -1.43, "PBEsol": -1.61, "HSE06": -0.9, "DD-PBE0": -1.09}}, "references'_moments_μB": {"the_free_atom": 6.0}, "mean_charge_levels_over_the_valence_edge_eV": {"r²SCAN": {"+2/+1": 1.63, "+1/0": 3.05}, "r²SCAN+rVV10": {"+2/+1": 1.63, "+1/0": 3.05}, "PBEsol": {"+2/+1": 1.42, "+1/0": 2.87}, "HSE06": {"+2/+1": 2.44, "+1/0": 3.66}, "DD-PBE0": {"+2/+1": 4.15, "+1/0": 5.32}}, "methods_agree_on": {"the_stablest_charge": true, "the_sign_from_its_crystal": true, "the_sign_from_the_free_atom": true}, "by_charge": {"0": {"mean_from_its_crystal_eV": {"r²SCAN": 4.63, "r²SCAN+rVV10": 4.65, "PBEsol": 5.65}, "mean_from_the_free_atom_eV": {"r²SCAN": -0.98, "r²SCAN+rVV10": -1.33, "PBEsol": -1.47, "HSE06": -0.67, "DD-PBE0": -0.55}, "r²SCAN_lowest_sites": {"cell 1": {"from_its_crystal_eV": 4.72, "film's_bonds_changed": {"broken": {"C–H": 1}}, "neighbours_Å": "H 1.74, C 2.19, O 2.41, O 2.49", "guest's_Bader_charge_e": 1.01, "cell's_moment_μB": 4.0, "guest's_Hirshfeld_moment_μB": 3.63, "highest_filled_level": {"over_the_film's_valence_edge_eV": 2.91, "share_on_the_guest": 0.76}, "atoms_within_3.6_Å_of_the_guest_xyz": "H 1.02 0.66 1.25; C 1.07 -1.91 -0.03; O -1.65 -0.33 -1.72; O -1.21 1.99 -0.88; H 1.27 -2.05 -1.11; H 2.04 -1.69 0.43; Si -2.21 1.22 -1.94; H 2.64 2.01 0.23; Si -1.49 -1.56 -2.79; H -3.03 -1.80 0.61"}, "cell 2": {"from_its_crystal_eV": 4.72, "film's_bonds_changed": {"broken": {"C–H": 1}}, "neighbours_Å": "H 1.74, C 2.19, O 2.40, O 2.46", "guest's_Bader_charge_e": 1.02, "cell's_moment_μB": 4.0, "guest's_Hirshfeld_moment_μB": 3.55, "highest_filled_level": {"over_the_film's_valence_edge_eV": 2.9, "share_on_the_guest": 0.72}, "lowest_empty_level": {"over_the_film's_valence_edge_eV": 5.73, "share_on_the_guest": 0.43}, "atoms_within_3.6_Å_of_the_guest_xyz": "H -0.02 -0.32 1.71; C -2.01 0.87 -0.01; O 0.35 -0.31 -2.36; O 2.27 -0.61 -0.75; H -2.67 0.02 -0.20; H -2.29 1.26 0.97; H 2.11 0.70 2.10; Si 1.97 -0.58 -2.37; H -0.58 -3.05 -0.47; H 1.24 -3.00 0.53; H -2.06 -2.37 -1.13; O -1.15 1.83 -2.55; Si -2.25 2.10 -1.33; H -0.58 1.43 3.03; Si -0.82 0.43 -3.28; H -1.97 -2.80 0.58; C 2.97 1.03 1.52; H 2.72 1.97 1.03; C -1.67 -3.09 -0.42; Si 3.53 -0.25 0.31"}, "cell 3": {"from_its_crystal_eV": 4.46, "film's_bonds_changed": {"broken": {"C–H": 1}}, "neighbours_Å": "H 1.75, C 2.18, O 2.35, O 2.44", "guest's_Bader_charge_e": 1.03, "cell's_moment_μB": 4.0, "guest's_Hirshfeld_moment_μB": 3.57, "highest_filled_level": {"over_the_film's_valence_edge_eV": 3.0, "share_on_the_guest": 0.71}, "atoms_within_3.6_Å_of_the_guest_xyz": "H 0.39 -1.47 -0.86; C 1.87 0.15 1.10; O -2.23 0.46 -0.58; O -0.95 2.08 0.85; H 1.64 0.01 2.17; H 2.56 -0.64 0.81; H -1.37 -0.17 2.69; Si -2.42 1.96 0.10; Si 2.56 1.80 0.84; H -0.44 -3.51 -0.28; O 1.50 2.95 1.33"}}}, "+1": {"mean_from_its_crystal_eV": {"r²SCAN": 4.61, "r²SCAN+rVV10": 4.55, "PBEsol": 5.51}, "mean_from_the_free_atom_eV": {"r²SCAN": -1.0, "r²SCAN+rVV10": -1.43, "PBEsol": -1.61, "HSE06": -0.9, "DD-PBE0": -1.09}, "r²SCAN_lowest_sites": {"cell 1": {"from_its_crystal_eV": 4.76, "charge_correction_in_that_eV": 0.51, "film's_bonds_changed": "none", "neighbours_Å": "O 2.20, O 2.21", "guest's_Bader_charge_e": 0.86, "cell's_moment_μB": 5.0, "guest's_Hirshfeld_moment_μB": 4.44, "highest_filled_level": {"over_the_film's_valence_edge_eV": 1.05, "share_on_the_guest": 0.71}, "lowest_empty_level": {"over_the_film's_valence_edge_eV": 4.19, "share_on_the_guest": 0.46}, "atoms_within_3.6_Å_of_the_guest_xyz": "O -1.72 -0.32 1.34; O 1.60 0.15 -1.53; H 0.82 2.76 -0.05; H -0.72 -2.05 -2.11; O -1.26 2.17 1.81; H 2.16 2.11 0.90; C 1.89 2.57 -0.04; H 1.08 1.16 2.77; H -0.48 -3.12 0.64; Si -2.52 -1.77 0.99; Si 1.57 -1.16 -2.60; Si 2.44 1.61 -1.50; Si -2.21 0.96 2.32; C -0.17 -1.63 -2.95; O -2.94 -1.69 -0.57; H -0.71 -0.76 -3.33; H 1.97 -1.10 2.78"}, "cell 2": {"from_its_crystal_eV": 4.57, "charge_correction_in_that_eV": 0.51, "film's_bonds_changed": {"broken": {"C–H": 1}}, "neighbours_Å": "H 1.70, C 2.14, O 2.25, O 2.29, O 2.52, O 2.61", "guest's_Bader_charge_e": 1.5, "cell's_moment_μB": 3.0, "guest's_Hirshfeld_moment_μB": 2.65, "highest_filled_level": {"over_the_film's_valence_edge_eV": 0.95, "share_on_the_guest": 0.71}, "lowest_empty_level": {"over_the_film's_valence_edge_eV": 3.78, "share_on_the_guest": 0.7}, "atoms_within_3.6_Å_of_the_guest_xyz": "H -0.97 -0.54 1.28; C 1.85 -0.65 0.85; O 0.05 1.98 1.08; O -0.01 -1.92 -1.25; O 1.19 0.07 -2.23; O -1.40 1.98 -0.95; H -2.41 -0.86 -0.64; H 2.22 -1.48 0.24; H 1.73 -1.03 1.87; Si 0.56 -1.37 -2.74; Si -0.89 3.05 0.20; Si 3.03 0.76 0.76; O 2.91 1.39 -0.75; H 0.39 0.19 3.41; Si 1.10 2.28 2.37; Si 2.63 0.90 -2.26"}, "cell 3": {"from_its_crystal_eV": 4.51, "charge_correction_in_that_eV": 0.52, "film's_bonds_changed": {"broken": {"C–H": 1}}, "neighbours_Å": "H 1.68, O 2.13, C 2.16, O 2.20, O 2.48", "guest's_Bader_charge_e": 1.47, "cell's_moment_μB": 3.0, "guest's_Hirshfeld_moment_μB": 2.59, "highest_filled_level": {"over_the_film's_valence_edge_eV": 0.94, "share_on_the_guest": 0.72}, "lowest_empty_level": {"over_the_film's_valence_edge_eV": 3.62, "share_on_the_guest": 0.64}, "atoms_within_3.6_Å_of_the_guest_xyz": "H 1.00 1.18 -0.64; O -0.31 1.29 1.67; C -1.72 1.17 -0.56; O 0.02 -1.24 -1.82; O 2.02 -1.10 0.92; H -1.84 -1.56 0.64; H -1.54 1.70 -1.50; H -2.65 0.61 -0.64; C -1.39 -2.49 0.25; Si -1.58 2.19 0.94; H -0.49 -2.73 0.83; Si -1.08 -2.46 -1.57; Si 1.45 -1.06 -2.70; O 2.63 -1.25 -1.62; Si 3.26 -0.83 -0.18; Si 0.34 1.23 3.20; O 1.72 0.40 3.05; Si 2.19 -1.08 2.59; H 3.14 1.63 -0.45; O 1.47 0.46 -3.23"}}}, "+2": {"mean_from_its_crystal_eV": {"r²SCAN": 6.01, "r²SCAN+rVV10": 5.88, "PBEsol": 6.82}, "mean_from_the_free_atom_eV": {"r²SCAN": 0.4, "r²SCAN+rVV10": -0.11, "PBEsol": -0.3, "HSE06": 0.1, "DD-PBE0": -0.48}, "r²SCAN_lowest_sites": {"cell 1": {"from_its_crystal_eV": 5.5, "charge_correction_in_that_eV": 2.12, "film's_bonds_changed": "none", "neighbours_Å": "O 2.18, O 2.18, O 2.19, O 2.19", "guest's_Bader_charge_e": 1.48, "cell's_moment_μB": 4.0, "guest's_Hirshfeld_moment_μB": 3.46, "highest_filled_level": {"over_the_film's_valence_edge_eV": -0.84, "share_on_the_guest": 0.78}, "lowest_empty_level": {"over_the_film's_valence_edge_eV": 2.26, "share_on_the_guest": 0.74}, "atoms_within_3.6_Å_of_the_guest_xyz": "O -1.49 -0.44 1.52; O -1.32 0.18 -1.74; O 1.82 0.06 -1.22; O 0.89 0.09 2.00; Si -0.57 0.06 2.84; O 2.27 -2.14 0.15; O 0.48 1.90 -2.44; Si 3.01 -0.80 -0.37; O -1.47 2.64 0.88; Si -2.29 -1.20 -1.89; Si -1.12 1.64 -2.55; O -2.94 -1.38 -0.42; Si 2.01 1.41 -2.23; Si -2.74 -1.53 1.18; O 3.30 0.12 0.94; O -1.24 -2.37 -2.18; Si 2.53 0.35 2.36; O 0.09 -3.50 0.45"}, "cell 2": {"from_its_crystal_eV": 6.67, "charge_correction_in_that_eV": 2.1, "film's_bonds_changed": "none", "neighbours_Å": "O 2.15, O 2.17, O 2.19, O 2.28", "guest's_Bader_charge_e": 1.46, "cell's_moment_μB": 4.0, "guest's_Hirshfeld_moment_μB": 3.48, "highest_filled_level": {"over_the_film's_valence_edge_eV": -1.34, "share_on_the_guest": 0.76}, "lowest_empty_level": {"over_the_film's_valence_edge_eV": 1.83, "share_on_the_guest": 0.74}, "atoms_within_3.6_Å_of_the_guest_xyz": "O -1.75 -1.11 -0.55; O 0.27 -0.68 2.04; O 1.73 0.94 0.94; O -0.99 0.80 -1.90; Si -2.46 0.19 -1.34; H -0.58 2.79 0.28; Si 1.28 0.59 2.53; H 2.22 0.15 -2.18; O -2.90 1.16 -0.14; Si -1.69 -2.69 0.03; H 2.77 -1.17 -1.09; O -0.22 -3.17 -0.45; Si 3.08 1.10 -0.07; C 2.95 -0.14 -1.42; H 2.49 -2.13 0.79; O -1.64 -2.47 1.64; H -0.64 2.11 2.65; Si -0.55 -2.00 2.76; H 0.69 -1.16 -3.31"}, "cell 3": {"from_its_crystal_eV": 5.87, "charge_correction_in_that_eV": 2.1, "film's_bonds_changed": "none", "neighbours_Å": "O 2.13, O 2.15, O 2.20, O 2.20", "guest's_Bader_charge_e": 1.46, "cell's_moment_μB": 4.0, "guest's_Hirshfeld_moment_μB": 3.48, "highest_filled_level": {"over_the_film's_valence_edge_eV": -0.99, "share_on_the_guest": 0.75}, "lowest_empty_level": {"over_the_film's_valence_edge_eV": 2.06, "share_on_the_guest": 0.73}, "atoms_within_3.6_Å_of_the_guest_xyz": "O 1.83 0.43 1.00; O 0.63 -1.49 -1.41; O -1.54 -0.36 -1.52; O -0.32 1.34 1.72; O -2.57 0.27 1.37; Si -0.84 -1.71 -2.23; H -1.67 2.40 -0.25; Si 1.29 1.50 2.19; Si 3.20 0.30 0.01; Si -1.82 1.19 2.49; O 3.09 -1.22 -0.57; H 2.35 1.24 -2.10; Si -2.80 0.75 -1.75; Si 2.14 -2.29 -1.33; C -2.14 2.39 -1.23; H -1.54 -2.29 2.16; H 0.12 -2.15 2.79"}}}}, "doubts": ["The cells are too small for a higher charge, which may be stabler."], "run_times": ["the guest's starting places, by geometry alone, 3 runs: 21 to 26 s each on 4 vCPUs (Intel Xeon).", "relaxations with a learned potential, and not DFT, 18 runs (144 atoms): 6 to 38 s each on one shared H100.", "relaxations at each charge, in r²SCAN at the searches' cutoff, in our DFT code, 3 runs (144 atoms): 193 to 216 s each on one H200.", "single points in r²SCAN, then r²SCAN+rVV10, then PBEsol, with the search for lower states, in our DFT code, 12 runs (143 to 144 atoms): 48 to 947 s each on 8 vCPUs (AMD EPYC, Intel Xeon).", "single points in HSE06, then DD-PBE0, with the search for lower states, in our DFT code, 6 runs (143 to 144 atoms): 13 to 44 s each on one H200.", "relaxations at each charge, in r²SCAN at the searches' cutoff, in our DFT code, 3 runs (144 atoms): 3,620 to 6,664 s each on 4 vCPUs (Intel Xeon).", "single points in HSE06, then DD-PBE0, with the search for lower states, in our DFT code, 6 runs (144 atoms): 27 to 39 s each on one H100.", "relaxations of the film with the guest taken out, in r²SCAN at the searches' cutoff, in our DFT code, 3 runs (143 atoms): 753 to 974 s each on 4 vCPUs (Intel Xeon).", "single points in r²SCAN, with the search for lower states, in our DFT code (143 atoms): 103 s on 8 vCPUs (Intel Xeon).", "the free atom in r²SCAN, in our DFT code (1 atoms): 24 s on 8 vCPUs (AMD EPYC).", "the free atom in r²SCAN+rVV10, in our DFT code (1 atoms): 32 s on 8 vCPUs (AMD EPYC).", "the free atom in PBEsol, in our DFT code (1 atoms): 15 s on 8 vCPUs (AMD EPYC).", "the free atom in HSE06, in our DFT code (1 atoms): 23 s on 8 vCPUs (AMD EPYC).", "the free atom in DD-PBE0, in our DFT code (1 atoms): 33 s on 8 vCPUs (AMD EPYC).", "the guest's own crystal, relaxed in r²SCAN, in our DFT code (1 atoms): 11 s on 8 vCPUs (AMD EPYC).", "the guest's own crystal, relaxed in r²SCAN+rVV10, in our DFT code (1 atoms): 14 s on 8 vCPUs (AMD EPYC).", "the guest's own crystal, relaxed in PBEsol, in our DFT code (1 atoms): 8 s on 8 vCPUs (AMD EPYC)."]}